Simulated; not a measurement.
{"formula": "Cu3Ag", "space_group": "Pm-3m", "property": "surface energy and work function", "of": {"face": "(1 1 0)", "terminations": ["2 Cu, with CuAg at 1.32 Å beneath it as cut", "CuAg, with 2 Cu at 1.32 Å beneath it as cut"]}, "method": {"name": "r²SCAN on a slab", "program": "dft", "known_error": "In our r²SCAN tests, work functions were 0.2 eV too low on average and up to 0.7 (37 faces of 16 crystals), and five elements' mean surface energies within 21% of measurement; compounds' are untested."}, "notes": ["The surface stress is rough: in our test on one face of a metal, it went from 0.8 to 1.9 N/m with the mesh and the thickness.", "The cut breaks 30.6 Cu–Ag (2.64 Å) and 30.6 Cu–Cu (2.64 Å) bonds per nm², for the two new faces together.", "The slab's two sides differ, so its energy and stress are their means, and any pair of numbers is in the order of the terminations.", "The slab is bare and stoichiometric. A learned potential (PET-OMat) chose its cut and starting positions, from which r²SCAN relaxed it, with its middle held. A reconstruction may have been missed, and no other thickness was tried."], "caution": "The crystal's structure or ground state is in some doubt; see the notes after the results.", "structure": {"cell": {"a": 3.727}, "sites": [["Cu", "3c", 0, 0.5, 0.5], ["Ag", "1a", 0, 0, 0]], "relaxed_in": "r²SCAN", "starting_structure": "an ordered model of a disordered alloy, made by putting other elements into a structure from the Materials Project or the Crystallography Open Database and relaxing it with the learned potential PET-OMat", "slab": {"atoms": 24, "thickness_A": 15.8, "surface_cell": {"a": 3.73, "b": 5.27, "gamma": 90.0}}}, "values": {"mean_surface_energy_J_per_m2": 1.49, "work_function_eV": [4.4, 4.34], "mean_tensile_surface_stress_averaged_over_directions_N_per_m": 1.3, "outer_atoms_move_out_from_slab_middle_A": [{"Cu": -0.18}, {"Cu": -0.13, "Ag": 0.08}]}, "ground_state": {"method": "r²SCAN", "program": "dft", "energy_above_hull_meV_per_atom": 101, "magnetic_order": "none"}, "notes_on_the_results": {"notes": ["Another cut of this face gives 1.46 J/m².", "The remaining notes are on the crystal's structure and ground state.", "Another structure of this formula, one from OQMD in space group P4/nmm, lies 43 meV per atom below the crystal."]}, "run_times": {"this_property": ["The learned potential PET-OMat, first guess at the structure, which DFT may not use (4 atoms): 8 s on 4 vCPUs (Intel Xeon).", "The learned potential PET-OMat, screening and relaxations of candidate slabs, 3 runs (at most 112 atoms): from 19 s (1 face) to 69 s (8 faces) on 16 vCPUs (AMD EPYC), summing to 2.1 min.", "r²SCAN relaxation in a fixed cell, 4 runs (cell with vacuum): from 14 s (16 atoms, 100 k-points, 5 steps) to 51 s (48 atoms, 35 k-points, 4 steps) on 16 vCPUs (AMD EPYC), summing to 1.9 min.", "r²SCAN single point, 3 runs (cell with vacuum): from 15 s (28 atoms, 121 k-points) to 90 s (48 atoms, 88 k-points) on 16 vCPUs (AMD EPYC), summing to 2.4 min.", "r²SCAN single point, 5 runs: from 12 s (4 atoms, 4,050 k-points) to 59 s (8 atoms, 2,200 k-points) on 4 vCPUs (AMD EPYC), summing to 2.9 min.", "Together these used 1.9 vCPU-hours.", "These runs were for 4 cuts of its faces together."]}}